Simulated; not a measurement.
{"step": "Rh(C2H4)2(Cp)* → Rh(cyclo[CCHCHCHCH])(C2H4)2* + H*", "covered_by": "CO*, 12 in the cell, or 7.6 a nm²", "abbreviations": {"Cp": "cyclopentadienyl, C5H5"}, "face": "Rh(111)", "about": "Part of a network of reactions for the thermal atomic layer deposition of Rh on itself. The slab was cut from the crystal at rev-vdW-DF2's lattice (a = 3.811 Å), and is 6.6 Å thick, with its lowest 50% of atoms held. In rev-vdW-DF2's tests of this slab with Cl, CO and an adatom, a finer k-mesh than the energies' moved an energy of adsorption by up to 0.01 eV (0.6%), a wider cell (where the site was the same) by 0.04 eV (2.1%), and more held layers by 0.06 eV (3.0%), where the percentages are of those energies' mean size. The clean slab has no moment in rev-vdW-DF2, but r²SCAN+rVV10 has a magnetic state that is 3 meV an atom lower, which isn't used.", "method": "Plane-wave PAW DFT in our DFT code. rev-vdW-DF2 made the structures and vibrations, from starts that learned potentials proposed, and r²SCAN+rVV10, optB88-vdW and RPBE are single points on those structures. optB88-vdW is close kin to rev-vdW-DF2, so their agreement shows little. RPBE has no dispersion, so it binds large fragments too weakly, to the slab and to each other. A star marks what is adsorbed. Energies are electronic, with no zero-point energy unless they say so. PET-MAD ran with D3 dispersion. The slab is Rh100, with its lowest 50 atoms held, in a cell of 1.57 nm² by 27.5 Å, with a dipole correction. Its k-mesh is 2×2 shifted for structures and 3×3 for energies, which are extrapolated from a Gaussian smearing of 0.2 eV. Each energy had a search for lower electronic states. rev-vdW-DF2's also tested for a magnet, and the other methods have spin only where it found one. In a bond or a structure the slab's atoms are marked (s) and the layer's (l), and z is from the slab's highest atom under the layer alone. Atoms count as bonded within 1.22 times the sum of their covalent radii plus 0.1 Å, and hollows of different stacking aren't told apart. Wavenumbers are with the slab held still, so by the reduced mass the stretch of a bond to one of its atoms is too low, by up to about half where that atom is much the lighter. The layer is held still too, so the stretch of a heavy atom's bond to one of its light atoms can be several times too low. The layer's copies are spectators, and whatever the equation names is added to them. Every structure has that same count, which stay whole on the slab but are arranged anew, and its energy is taken against the layer alone, as its own search arranged it, which needn't be the lowest way. What is added can squeeze the spectators into the rest of a small cell, which can cost more than on a wide face at this coverage. Only a metal atom that is added, bare or in a complex, may bond to spectators, and not if one of its ligands is their like. Any other bond to one counts as another species, and so as another step. Whether such a layer would form, or last at a process's temperature, isn't tested here. Each reactant and product is at its lowest found, in a cell of its own with the whole layer. But Rh(C2H4)2(Cp)* was sought by landing the free molecule, so a lower form may lie behind a barrier. A path may pass through such a form, and the values still count from the given one.", "the_layer_alone_in_rev-vdW-DF2": {"copies_by_their_bonds": {"C to 3 Rh": 9, "C to 1 Rh": 3}}, "search": "The learned potential PET-MAD began 18 scans and 40 guesses with the bonds half made, tried tops in 80 further arrangements of the spectators, and refined the lowest. DFT tried 3 of its lowest paths, and a lower one may exist. Moves between sites, of the spectators too, are taken to be faster than the step.", "known_errors": ["Against 15 barriers of small molecules on Ru, Rh, Ir and NiAl, derived from measurements (three are those of functionals that match molecular beams, one of them RPBE), the mean absolute error was 0.41 eV (46% of the mean size) in rev-vdW-DF2, 0.50 (55%) in r²SCAN+rVV10, 0.35 (39%) in optB88-vdW and 0.16 (18%) in RPBE. On average rev-vdW-DF2 put the 7 from the gas 0.56 eV (77%) too low, the 5 splittings on the surface 0.29 eV (31%) too low and the 3 recombinations 0.28 eV (22%) too high. In rev-vdW-DF2, 29 differences between them of over 0.2 eV (0.87 on average) were 58% off, and 86% had the right sign. So rev-vdW-DF2 missed our pass mark (0.2 eV and 25%, with differences under 50% off and 85% right in sign). RPBE met it. Trends between faces are barely tested. No measured case had a halogen, a precursor or a large ligand, or was on Mo or a silicide.", "In all 26 whole reactions that were checked against tabulated enthalpies (of metal halides, carbonyls and RuO₄), all four methods put the way from the gaseous precursor to the film too far uphill, by a mean 1.6 to 1.9 eV a molecule (47% to 57% of the mean size). Their spread doesn't show this error, and how it's shared among the steps is unknown.", "That check is of clean faces. Among spectators only two values were checked, water's binding among O on Ru and CO's barrier to burning among O on Rh (with 0.44 of a layer, against the measured 0.5), and the mean absolute error was 0.18 eV (20% of the mean size) in rev-vdW-DF2, 0.33 (37%) in r²SCAN+rVV10, 0.18 (21%) in optB88-vdW and 0.27 (30%) in RPBE. These are too few for a pass.", "A lower arrangement may exist. A fragment that is no step's reactant has seldom had such a start.", "Of 161 random states and tops on covered faces, a search twice as long from another seed found one lower by over 0.1 eV for 29 (18%), by 1.12 eV at most, and only a higher one for 25. It found one for 1 of the 2 that had none.", "In 14 random cases with no spin in the narrower cells, VASP's r²SCAN+rVV10 gave the saddles' heights over their two ends within 0.008 eV of this program's on average (1.0% of their mean size), and 0.04 eV at worst."], "outcome": "The top is a saddle that was converged on DFT's forces, with a negative curvature along its mode. DFT relaxations from its two sides gave the structures before and after it. Those could stop at 0.05 eV/Å, so either may be a shelf and no true minimum.", "top_above_the_reactants_eV": {"covered": {"rev-vdW-DF2": 0.91, "r²SCAN+rVV10": 0.99, "optB88-vdW": 0.89, "RPBE": 0.82, "range": "0.17 eV, 19% of their mean size (0.10 eV without RPBE)"}, "clean": {"rev-vdW-DF2": 0.59, "r²SCAN+rVV10": 0.61, "optB88-vdW": 0.6, "RPBE": 0.58}}, "top_above_the_free_molecule_eV": {"covered": {"rev-vdW-DF2": -1.26, "r²SCAN+rVV10": -1.64, "optB88-vdW": -1.26, "RPBE": 1.23, "range": "2.87 eV, 213% of their mean size (0.38 eV without RPBE)", "signs": "differ, but only by RPBE's"}, "clean": {"rev-vdW-DF2": -0.82, "r²SCAN+rVV10": -1.17, "optB88-vdW": -0.78, "RPBE": 0.84}}, "rise_of_the_top_from_the_clean_face_eV": {"rev-vdW-DF2": -0.44, "r²SCAN+rVV10": -0.47, "optB88-vdW": -0.49, "RPBE": 0.38, "range": "0.87 eV, 196% of their mean size (0.05 eV without RPBE)", "signs": "differ, but only by RPBE's"}, "rates": {"about": "By transition-state theory, at kT/h over the highest in free energy of the top and the two sides, with no tunnelling, diffusion or count of equivalent paths. Where two fragments meet, a constant is per site, and is to be multiplied by both coverages. The adsorbate's atoms vibrate harmonically on a rigid slab, with imaginary modes and those under 50 cm⁻¹ raised to that, which understates the entropy of what is loosely bound. They leave out the layer's own vibrations and the entropy of its arrangements. The products apart have no energy here, so no rise to them is counted.", "°C": [200, 300, 400], "forward": {"rev-vdW-DF2_zero_point_change_to_the_top_eV": -0.15, "rev-vdW-DF2_prefactor_over_the_top_at_300_°C_per_s": "8.2e+12", "log10_rate_constant_per_s": {"rev-vdW-DF2": [4.6, 6.2, 7.2], "r²SCAN+rVV10": [3.9, 5.5, 6.7], "optB88-vdW": [4.9, 6.3, 7.4], "RPBE": [5.7, 7.0, 8.0], "range": [1.8, 1.5, 1.3], "range_without_RPBE": [1.0, 0.8, 0.7]}}, "from_the_gas": {"about": "Of an ideal gas that is trapped at every collision, and then either leaves or takes this step, on 15 sites a nm². It assumes a free way to where the path begins, which may be a ready hole in the layer, so the real chance may be orders of magnitude lower.", "collisions_per_site_and_s_at_10_Pa": [5400.0, 4900.0, 4500.0], "log10_chance_per_collision_if_the_way_in_is_free": {"rev-vdW-DF2": [0.0, 0.0, 0.0], "r²SCAN+rVV10": [0.0, 0.0, 0.0], "optB88-vdW": [0.0, 0.0, 0.0], "RPBE": [-17.2, -15.0, -13.3], "range": [17.2, 15.0, 13.3], "range_without_RPBE": [0.0, 0.0, 0.0]}}}, "in_rev-vdW-DF2": {"apart": {"Rh(C2H4)2(Cp)*": "C to 1 Rh (×5)"}, "along_the_path": {"before": {"eV_against_the_top_on_the_structures_mesh": -0.9, "parting_C16–H17_Å": 1.1, "bonded": "C to 1 Rh (×5)"}, "top": {"eV_against_the_top_on_the_structures_mesh": 0.0, "parting_C16–H17_Å": 1.66, "bonded": "C to 1 Rh (×2); C to 3 Rh; H to 1 Rh"}, "after": {"eV_against_the_top_on_the_structures_mesh": -0.48, "parting_C16–H17_Å": 2.65, "bonded": "C to 1 Rh (×2); C to 3 Rh; H to 3 Rh"}}, "at_the_top": {"bonds_to_the_slab_Å": {"C14–Rh(s)": [2.44], "C16–Rh(s)": [2.03, 2.38, 2.41], "H17–Rh(s)": [1.62], "C18–Rh(s)": [2.45]}, "own_bonds_Å": {"Rh1–C2": 2.17, "Rh1–C5": 2.16, "C2–C5": 1.4, "Rh1–C8": 2.16, "Rh1–C11": 2.15, "C8–C11": 1.4, "Rh1–C14": 2.28, "Rh1–C16": 2.39, "C14–C16": 1.47, "Rh1–C18": 2.22, "C16–C18": 1.49, "Rh1–C20": 2.25, "C18–C20": 1.44, "Rh1–C22": 2.27, "C14–C22": 1.44, "C20–C22": 1.42}, "bader_charge_e": 0.48, "bader_charges_e": {"Rh1": 0.52, "C2": -0.08, "C5": -0.08, "C8": -0.08, "C11": -0.07, "C14": -0.14, "C16": -0.22, "C18": -0.17, "C20": -0.04, "C22": -0.06}, "work_function_eV": {"the_layer_alone": 6.87, "with_it": 5.55}, "wavenumbers_cm-1": "630i 42 52 68 74 76 130 149 151 180 186 195 230 295 327 354 364 381 414 437 465 501 547 661 679 771 783 791 799 804 806 835 896 910 917 947 957 965 970 981 1010 1043 1064 1075 1182 1183 1221 1223 1234 1278 1350 1385 1422 1427 1495 1503 1785 3033 3037 3037 3044 3097 3107 3109 3127 3128 3135 3141 3154", "to_the_nearest_spectators_Å": ["H6–O(l) 2.60", "H6–O(l) 2.62", "H15–C(l) 2.65"], "structure_Å": "Rh1 0.00 0.00 3.95; C2 -0.46 -1.84 5.00; H3 -1.18 -2.40 4.40; H4 -0.77 -1.62 6.02; C5 0.90 -1.84 4.64; H6 1.24 -2.40 3.76; H7 1.67 -1.63 5.38; C8 1.58 1.05 5.00; H9 1.75 1.99 4.47; H10 2.46 0.41 5.09; C11 0.47 0.90 5.85; H12 0.48 0.14 6.63; H13 -0.21 1.73 6.02; C14 -0.20 1.53 2.27; H15 0.65 2.21 2.24; C16 -0.27 0.23 1.58; H17 1.12 -0.67 1.64; C18 -1.38 -0.48 2.28; H19 -1.63 -1.53 2.19; C20 -2.06 0.46 3.14; H21 -2.98 0.25 3.68; C22 -1.32 1.67 3.15; H23 -1.57 2.57 3.70; Rh(s) -0.45 1.91 -0.13; Rh(s) 0.89 -0.43 0.06; Rh(s) -1.78 -0.40 -0.14; O(l) -0.30 -4.08 2.52; O(l) 3.52 -2.07 2.54; C(l) 2.31 4.13 1.47"}}, "notes": ["In RPBE the reactant lies above the free molecule at this structure, so barriers and rates from that state mean little there."], "doubts": ["The barrier to getting through the layer from the gas has no estimate here, and may be what limits this step."], "run_times": ["a search for a fragment's layers with the learned potential PET-MAD (162 atoms): 3,281 s on 16 vCPUs (AMD EPYC).", "anneals by molecular dynamics, and relaxations with a learned potential, and not DFT (124 atoms): 139 s on one shared H100.", "relaxations with a learned potential, and not DFT (124 atoms): 2 s on one shared H100.", "rev-vdW-DF2 relaxation of a slab in our DFT code, 4 runs (124 atoms): 182 to 451 s each on 16 vCPUs (AMD EPYC, Intel Xeon).", "rev-vdW-DF2 single point on a slab in our DFT code, with a search for lower electronic states, 4 runs (124 to 147 atoms): 228 to 2,929 s each on 16 vCPUs (AMD EPYC, Intel Xeon).", "a search for a fragment's poses with the learned potential PET-MAD (123 atoms): 1,338 s on 16 vCPUs (AMD EPYC).", "a search for a step's saddles with the learned potential PET-MAD, 2 runs (123 to 147 atoms): 2,639 to 3,411 s each on 16 vCPUs (AMD EPYC).", "a search for a fragment's poses among spectators with the learned potential PET-MAD (147 atoms): 512 s on 16 vCPUs (Intel Xeon).", "rev-vdW-DF2 search for a saddle and its ends in our DFT code, with the learned potential PET-MAD choosing the steps (147 atoms): 3,599 s on 16 vCPUs (Intel Xeon).", "r²SCAN+rVV10 single point on a slab in our DFT code, with a search for lower electronic states, 2 runs (124 to 147 atoms): 600 to 824 s each on 16 vCPUs (AMD EPYC, Intel Xeon).", "optB88-vdW single point on a slab in our DFT code, with a search for lower electronic states, 2 runs (124 to 147 atoms): 193 to 378 s each on 16 vCPUs (AMD EPYC, Intel Xeon).", "RPBE single point on a slab in our DFT code, with a search for lower electronic states, 2 runs (124 to 147 atoms): 137 to 138 s each on 16 vCPUs (AMD EPYC, Intel Xeon).", "rev-vdW-DF2 force constants of an adsorbate by finite differences in our DFT code, 4 runs (147 atoms): 1,553 to 3,949 s each on 16 vCPUs (AMD EPYC, Intel Xeon)."]}